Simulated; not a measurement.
{"formula": "Tl2CeCu2Se4", "space_group": "C2/m", "property": "effective masses", "method": {"name": "r²SCAN+rVV10 without spin–orbit coupling or phonons, as the bare bands' conductivity masses, averaged over each edge's carriers at 300 K", "program": "The DFT code and BoltzTraP2 26.3.1"}, "notes": ["A carrier's mass is the harmonic mean over directions.", "The distance to the next band is the least at one k-point, among the states within 0.1 eV of the edge.", "Spin–orbit coupling on its heavy atoms can change the masses markedly.", "Values are capped at 50 mₑ. A heavier mass is only rough, and the interpolation's noise can make it far too light.", "Coordinates of k are in the reciprocal axes of the conventional cell.", "The remaining notes are on the crystal's structure and ground state.", "r²SCAN leaves the 4f electron of trivalent Ce at the Fermi level, which can make an insulator a metal. A partly filled 4f shell has several states in r²SCAN, and a calculation can end in one that is up to 0.1 eV per atom above the lowest.", "r²SCAN+rVV10 puts Cu's and Ag's filled d levels too high, so such a compound's gap is typically 0.6 to 1.1 eV too narrow, and can close.", "With spin–orbit coupling a gap in r²SCAN+rVV10 is usually too narrow, so it needn't be nearer the real one than the gap without."], "caution": "Some of these results are doubtful; see the notes after them.", "structure": {"cell": {"a": 14.756, "b": 4.064, "c": 7.856, "beta": 109.3}, "sites": [["Tl", "4i", 0.1383, 0, 0.5672], ["Ce", "2a", 0, 0, 0], ["Cu", "4i", 0.3168, 0, 0.0096], ["Se", "4i", 0.2022, 0, 0.1808], ["Se", "4i", 0.4756, 0, 0.238]], "relaxed_in": "r²SCAN+rVV10", "starting_structure": "a calculated one from the Alexandria database"}, "values": {"electron_mass_mₑ": 28, "electron_masses_by_direction_mₑ": {"along b": 10, "at 7° from the normal to the ab plane": "over 50", "at 7° from a": "over 50"}, "electron_density_of_states_mass_mₑ": 27, "effective_density_of_conduction_states_at_300_K_per_cm3": 3.6e+21, "conduction_bottom_at": "near k = (0.93, 0.44, 0)", "distance_to_the_next_conduction_band_eV": 0.0, "hole_mass_mₑ": 1.7, "hole_masses_by_direction_mₑ": {"along b": 0.63, "at 12° from [10−1]": 7.8, "at 24° from [101]": 16}, "hole_density_of_states_mass_mₑ": 3.5, "effective_density_of_valence_states_at_300_K_per_cm3": 1.6e+20, "valence_top_at": "Γ", "distance_to_the_next_valence_band_eV": 0.24}, "ground_state": {"method": "r²SCAN+rVV10", "program": "dft", "energy_above_hull_meV_per_atom": 0, "magnetic_order": "none"}, "notes_on_the_results": {"notes": ["Electrons, whose edge lies at a point near k = (0.93, 0.44, 0): 10.1 mₑ along b, 220 at 7° from the normal to the ab plane and 400 at 7° from a, with a harmonic mean of 28.2. Their density-of-states mass, with all bands and valleys, is 27.3 mₑ. At the edge's own wavevector, the next band lies 0.05 eV higher. Among the states within 0.1 eV of the edge, that vertical distance falls to zero.", "HSE06 puts the conduction bottom at zone-boundary point k = (0.5, 0.5, −0.5), so the electrons' masses may differ from these.", "The gap of these bands, 0.33 eV, is well under HSE06's with spin–orbit coupling, 1.01, so their edges may be other states than the real ones, or have other shapes.", "The conduction band may be cerium's 4f, which r²SCAN misplaces.", "A check of the slopes at some points suggests that the interpolation makes the electrons about 8% too light.", "The remaining notes are on the crystal's structure and ground state.", "Its Ce comes out tetravalent, with no moment, which is doubtful in a compound without N, O, F or Cl: in our tests Ce was trivalent in all 30 such compounds that had a gap and a measured structure, though most of their formulas ask for that. So the real crystal, if it exists, may have moments on Ce, and then a narrower gap or none, whatever the method's usual error."], "on_the_method": {"known_error": "We have no test on bands as narrow as its electrons', whose masses depend strongly on the functional, and whose real carriers often hop as small polarons."}}, "run_times": {"this_property": ["r²SCAN+rVV10 single point with band energies, 5 runs (9 atoms, 108 k-points): from 8 s (bands at 72 k-points) to 19 s (bands at 320 k-points) on 16 vCPUs (AMD EPYC), summing to 69 s.", "r²SCAN+rVV10 single point with band energies (9 atoms, 108 k-points, bands at 1 k-point): 15 s on 4 vCPUs (Intel Xeon).", "BoltzTraP2, band interpolation and Boltzmann transport (9 atoms, 10 bands, 582 irreducible k-points): 10 s on 4 vCPUs (AMD EPYC).", "Together these used 20 vCPU-minutes."]}}